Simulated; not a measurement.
{"material": "amorphous Ta₅₀Y₅₀", "nominal_atomic_percent": {"Ta": 50.0, "Y": 50.0}, "how_its_cells_were_made": "The learned potential PET-MAD-S 1.6 cooled 6 melts of about 100 atoms (starting temperature 2200 to 2400 K) at 17 to 19 K/ps, with its pressure corrected to DFT's, to 45% of their starting temperature, and then to 300 K in a few ps. VASP, in r²SCAN at one k-point, without spin, then relaxed each glass's atoms and volume at 0 K. So fast a quench leaves more disorder than a real glass has, and the composition may really crystallise or unmix.", "cell": "Number 2 of 6. One cell's values scatter about the glass's.", "atoms_in_the_cell": {"Ta": 50, "Y": 50}, "structure": {"method": "A learned potential's quench, relaxed in r²SCAN by VASP.", "cubic_cell_side_angstrom": 13.624, "positions_angstrom": {"Ta": [[1.89, 2.36, 8.68], [7.11, 4.6, 1.36], [0.96, 7.84, 5.86], [11.32, 4.43, 11.34], [2.4, 6.22, 12.85], [8.27, 4.69, 12.1], [5.95, 2.99, 12.93], [8.51, 6.07, 5.96], [5.59, 5.89, 12.84], [5.26, 10.11, 2.08], [3.59, 3.86, 12.16], [10.66, 8.03, 0.34], [8.39, 12.41, 10.03], [8.58, 13.43, 2.39], [6.44, 5.23, 4.14], [8.2, 7.0, 13.54], [10.44, 6.89, 11.35], [1.08, 6.34, 8.13], [9.22, 8.83, 5.04], [6.6, 0.85, 0.89], [8.32, 9.34, 1.62], [5.22, 12.71, 2.5], [4.24, 2.13, 10.06], [9.98, 11.56, 4.04], [0.49, 5.78, 4.03], [1.31, 7.19, 1.61], [13.37, 8.68, 3.77], [0.69, 0.81, 6.81], [12.35, 6.55, 2.13], [1.43, 8.96, 12.8], [10.76, 12.72, 10.99], [12.19, 3.71, 3.33], [7.07, 11.72, 0.54], [8.84, 13.44, 12.96], [11.81, 12.78, 6.3], [12.25, 5.97, 9.32], [8.84, 2.35, 0.51], [7.33, 10.96, 3.65], [6.2, 7.26, 1.82], [11.47, 10.09, 5.82], [12.68, 1.37, 4.6], [13.0, 6.7, 12.86], [9.97, 0.53, 4.8], [3.76, 8.19, 0.78], [10.9, 9.14, 2.89], [13.06, 9.27, 0.96], [10.72, 11.31, 8.68], [11.03, 1.17, 2.15], [6.22, 4.06, 10.4], [0.79, 7.39, 10.59]], "Y": [[0.13, 12.01, 12.94], [11.65, 1.54, 12.6], [0.48, 4.13, 0.68], [6.85, 0.2, 5.0], [6.46, 8.25, 4.89], [1.0, 11.14, 6.11], [3.89, 7.67, 10.78], [7.04, 3.48, 6.86], [3.87, 5.09, 1.73], [0.35, 0.91, 1.6], [5.3, 2.48, 3.18], [1.72, 3.05, 3.68], [13.07, 9.06, 8.29], [7.29, 7.07, 10.44], [4.67, 11.3, 5.46], [9.05, 10.08, 11.85], [10.65, 3.47, 6.12], [11.58, 6.77, 5.72], [1.64, 0.91, 11.39], [3.33, 5.47, 5.69], [12.79, 12.02, 3.34], [3.49, 1.31, 0.55], [0.81, 4.28, 10.92], [6.48, 0.52, 8.46], [3.91, 2.14, 6.53], [5.79, 13.31, 11.61], [13.34, 12.71, 9.14], [12.4, 2.47, 9.14], [3.62, 11.49, 13.37], [9.2, 6.36, 3.01], [8.57, 1.92, 10.83], [9.8, 0.66, 8.0], [9.33, 4.8, 8.93], [2.47, 13.6, 4.17], [6.07, 6.65, 7.56], [2.04, 10.63, 2.37], [8.45, 11.39, 6.7], [3.18, 13.1, 8.38], [8.68, 3.01, 3.56], [9.51, 8.41, 8.28], [5.92, 10.45, 9.14], [3.66, 4.92, 9.12], [12.21, 9.57, 11.37], [2.25, 10.52, 10.34], [0.34, 3.9, 6.45], [10.72, 4.68, 0.58], [6.01, 9.24, 12.67], [10.71, 11.56, 0.78], [3.41, 8.09, 3.87], [3.16, 8.65, 7.57]]}}, "density": {"method": "The volume that VASP's r²SCAN gave after the learned potential's quench.", "known_error": "Against 31 measured amorphous metals it was 3% high on average, and its root-mean-square error in a change was 9%.", "g_per_cm3": 8.86}, "resistivity": {"method": "Calculated by the Kubo–Greenwood formula, in r²SCAN without spin, by our plane-wave PAW DFT code, at 500 eV on a shifted 3×3×3 mesh. The formula's delta function is broadened to a half-width of 0.1 eV at 1/e of its height. The conductivity is averaged over the axes. The structure is VASP's relaxed one, with no thermal motion, so the temperature enters only by the Fermi function. Spin–orbit coupling, localisation beyond the cell, and a real sample's impurities, voids and surfaces are left out.", "known_error": "It narrowly missed our bar on 93 measured amorphous metals with under 40% of Mn, Fe and Co. It was about 10% low on average, and the root-mean-square error of the logarithm was 26% (32% among films), against 53% for one constant. By a split made afterwards, the 71 that are based on transition metals give 21% against 28%, with 83% of clearly different pairs in the right order, where our bar is 85%. All ten that measure over 300 µΩ cm came out at 0.4 to 0.7 of that. Only one of the 93 held nitrogen, and none was a boride or phosphide of an early transition metal.", "cautions": ["Some of these results are doubtful; see the notes after them."], "at_300_k_microohm_cm": 193.0, "at_other_broadenings_microohm_cm": {"0.05 eV": 197.0, "0.2 eV": 184.0, "0.4 eV": 172.0}, "notes_on_the_results": {"cautions": ["In this cell, the program found no broadening at which the conductivity is level at 300 K.", "Among the checked alloys that were calculated at 100 to 200 µΩ cm, one constant did as well as this method (22%), so a small difference from another such alloy may not be real."]}}, "density_of_states": {"method": "Our sums over the same levels, in r²SCAN without spin, by our plane-wave PAW DFT code, each broadened by exp(−x²/s²) with s = 0.15 eV, and counting both spins.", "known_error": "It wasn't checked against measurements. A measured Sommerfeld coefficient is larger than the bare one, by the electrons' coupling to vibrations and spins.", "at_the_fermi_level_per_ev_and_atom": 1.1}, "run_times": ["r²SCAN ground state and Kubo–Greenwood sums in our DFT code (100 atoms): 514 s on 16 vCPUs (AMD EPYC)."]}